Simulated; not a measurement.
{"formula": "Y4Pd2InGe4", "space_group": "C2/m", "property": "relaxed structure and formation energy", "method": {"name": "r²SCAN", "program": "dft", "known_error": "On alloys and other crystals with few anions or none in our tests, it missed measured formation enthalpies by 0.05 eV per atom and volumes by 1.5% on average. Its competing phases and elements may have used any of our builds. Put on one zero, their energies agreed within 0.13 meV per atom in nine of ten, but about one magnetic run in fifty ended in another state."}, "notes": ["A learned potential took the relaxation's first steps, and DFT finished it. No distortion of lower symmetry was looked for, except any that an order of spins or orbitals brings, so the crystal may be unstable against one.", "The hull is built from a list of measured and predicted phases of these elements, in the same method. Most of those were relaxed by a learned potential and then loosely by DFT, which in a few left the potential's cell as it was.", "In our tests the cohesive energies of 22 transition metals missed by 0.4 eV per atom on average, and a compound carries its elements' errors in proportion.", "The states at the Fermi level are averaged over about 0.1 eV.", "A label such as Y1 counts that element's sites, in the structure's order.", "Our list of phases has no other structure of this formula, so none was compared."], "values": {"formation_energy_eV_per_atom": -0.962, "energy_above_hull_meV_per_atom": 0, "cohesive_energy_eV_per_atom": 4.83, "band_gap_eV": 0.0, "states_at_fermi_level_per_eV_per_atom": 0.26, "unenhanced_sommerfeld_coefficient_mJ_per_K2_per_mol_of_atoms": 0.62, "density_g_per_cm3": 7.06, "volume_Å3_per_atom": 20.81, "magnetic_order": "none", "dimensions_of_bonding": 3, "is_polar": false, "nearest_neighbours_Å": {"Ge–Ge": 2.5, "Pd–Ge": 2.55, "In–Ge": 2.9, "Y–Ge": 2.93}, "neighbours": {"Y1": "5 Ge (2 at 2.93, 1 at 2.98 and 2 at 3.02 Å), 3 Pd (1 at 3.20 and 2 at 3.35 Å), 2 In at 3.42 Å and 5 Y at 3.55 to 3.79 Å", "Y2": "6 Ge (2 at 3.02, 2 at 3.05 and 2 at 3.13 Å), 3 Pd (1 at 3.09 and 2 at 3.13 Å), 2 In at 3.39 Å and 4 Y at 3.67 to 3.79 Å [1 more Ge at 3.71 Å]", "Pd": "4 Ge (1 at 2.55, 2 at 2.56 and 1 at 2.70 Å), 6 Y at 3.09 to 3.35 Å and 2 Pd at 3.17 Å", "In": "4 Ge (2 at 2.90 and 2 at 3.00 Å) and 8 Y (4 at 3.39 and 4 at 3.42 Å)", "Ge1": "1 Ge at 2.50 Å, 1 Pd at 2.55 Å (Ge–Ge–Pd 117°), 1 In at 2.90 Å and 6 Y (2 at 2.93, 2 at 3.02 and 2 at 3.13 Å)", "Ge2": "3 Pd (2 at 2.56 and 1 at 2.70 Å), 5 Y (1 at 2.98, 2 at 3.02 and 2 at 3.05 Å) and 1 In at 3.00 Å"}, "lowest_mixture_of_other_formulas": [{"formula": "Y5Pd4Ge6", "space_group": "Immm", "share_of_atoms": 0.455, "formation_energy_eV_per_atom": -1.002, "structure_is_by_analogy": true}, {"formula": "YGe", "space_group": "Cmcm", "share_of_atoms": 0.242, "formation_energy_eV_per_atom": -0.977, "structure_is_from": "the Materials Project"}, {"formula": "YPdGe", "space_group": "Pmmn", "share_of_atoms": 0.182, "formation_energy_eV_per_atom": -1.053, "structure_is_by_analogy": true}, {"formula": "YIn3", "space_group": "Pm-3m", "share_of_atoms": 0.121, "formation_energy_eV_per_atom": -0.528, "structure_is_from": "the Materials Project"}], "energy_above_that_mixture_meV_per_atom": -14}, "structure": {"cell": {"a": 15.818, "b": 4.249, "c": 7.153, "beta": 107.78}, "sites": [["Y", "4i", 0.3444, 0, 0.0763], ["Y", "4i", 0.4128, 0, 0.6197], ["Pd", "4i", 0.2191, 0, 0.6301], ["In", "2a", 0, 0, 0], ["Ge", "4i", 0.0621, 0, 0.6577], ["Ge", "4i", 0.1921, 0, 0.2386]], "relaxed_in": "r²SCAN", "before_relaxation": {"source": "a calculated one, made by putting other elements into a structure from the Materials Project or the Crystallography Open Database and relaxing it with the learned potential PET-OMat", "space_group": "C2/m", "cell": {"a": 15.901, "b": 4.3, "c": 7.142, "beta": 107.7}, "sites": [["Y", "4i", 0.345, 0, 0.0754], ["Y", "4i", 0.4146, 0, 0.6197], ["Pd", "4i", 0.2198, 0, 0.6285], ["In", "2a", 0, 0, 0], ["Ge", "4i", 0.0631, 0, 0.6606], ["Ge", "4i", 0.1916, 0, 0.2404]]}}, "notes_on_the_results": {"notes": ["The formation energy is relative to hcp Y (ferromagnetic in r²SCAN, unlike the real metal; the moments lower that metal by about 40 meV per Y atom), fcc Pd (ferromagnetic in r²SCAN, unlike the real metal; the moments lower that metal by about 10 meV per Pd atom), tetragonal In and diamond Ge.", "The relaxed crystal is itself among the listed phases, one from OQMD.", "No lower state came from starting with parallel or opposed spins."]}, "run_times": {"relaxation_and_ground_state": ["The learned potential PET-MAD, first guess at the structure, which DFT may not use (11 atoms): 17 s on 4 vCPUs (AMD EPYC).", "r²SCAN single point, 6 runs (11 atoms): from 9 s (48 k-points, spin-polarised) to 34 s (432 k-points) on 4 vCPUs, summing to 1.8 min.", "r²SCAN single point, 6 runs (spin-polarised, light settings): from 9 s (11 atoms, 160 k-points) to 44 s (22 atoms, 98 k-points) on 16 vCPUs, summing to 1.9 min.", "r²SCAN relaxation (11 atoms, 200 k-points, 6 steps): 13 s on 16 vCPUs (AMD EPYC).", "r²SCAN single point with band energies (11 atoms, 200 k-points, bands at 282 k-points): 31 s on 4 vCPUs (Intel Xeon 6975P-C).", "Together these used 43 vCPU-minutes."]}}